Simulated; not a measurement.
{"formula": "CaGa2Bi2", "space_group": "R-3m", "property": "relaxed structure and formation energy", "method": {"name": "r²SCAN+rVV10", "program": "dft"}, "notes": ["A learned potential took the relaxation's first steps, and DFT finished it. No distortion of lower symmetry was looked for, except any that an order of spins or orbitals brings, so the crystal may be unstable against one.", "The values with spin–orbit coupling rest on a further run, with no atom moved. All the others leave it out. In our tests on four compounds of Pb, formation energies lay 0.12 eV per atom below measured enthalpies on average without the coupling, and 0.03 below with it.", "The hull is built from a list of measured and predicted phases of these elements, in the same method. Most of those were relaxed by a learned potential and then loosely by DFT, which in a few left the potential's cell as it was.", "Without spin–orbit coupling, which lowers free atoms of Tl, Pb, Bi and Po, the cohesive energy is too high.", "The states at the Fermi level are averaged over about 0.1 eV.", "The formation energy is relative to fcc Ca, α-Ga and rhombohedral Bi."], "caution": "Some of these results are doubtful; see the notes after them.", "values": {"formation_energy_eV_per_atom": -0.367, "energy_above_hull_meV_per_atom": 42, "cohesive_energy_eV_per_atom": 3.04, "band_gap_eV": 0.0, "states_at_fermi_level_per_eV_per_atom": 0.05, "unenhanced_sommerfeld_coefficient_mJ_per_K2_per_mol_of_atoms": 0.12, "density_g_per_cm3": 6.73, "volume_Å3_per_atom": 29.49, "magnetic_order": "none", "formation_energy_with_spin_orbit_eV_per_atom": -0.346, "band_gap_with_spin_orbit_eV": 0.0, "states_at_fermi_level_with_spin_orbit_per_eV_per_atom": 0.07, "dimensions_of_bonding": 3, "is_polar": false, "nearest_neighbours_Å": {"Ga–Ga": 2.43, "Ga–Bi": 2.78, "Ca–Bi": 3.27}, "neighbours": {"Ca": "6 Bi at 3.27 Å [octahedron, angles 85 to 95°]", "Ga": "1 Ga at 2.43 Å and 3 Bi at 2.78 Å", "Bi": "3 Ga at 2.78 Å and 3 Ca at 3.27 Å"}, "lowest_mixture_of_other_formulas": [{"formula": "CaGa4", "space_group": "I4/mmm", "share_of_atoms": 0.444, "formation_energy_eV_per_atom": -0.43, "structure_is_from": "the Materials Project"}, {"formula": "Ca5Ga2Bi6", "space_group": "Pbam", "share_of_atoms": 0.289, "formation_energy_eV_per_atom": -0.751, "structure_is_by_analogy": true}, {"formula": "Bi", "share_of_atoms": 0.267}], "energy_above_that_mixture_meV_per_atom": 42}, "structure": {"cell": {"a": 4.416, "c": 26.197}, "sites": [["Ca", "3a", 0, 0, 0], ["Ga", "6c", 0, 0, 0.4536], ["Bi", "6c", 0, 0, 0.2551]], "relaxed_in": "r²SCAN+rVV10", "before_relaxation": {"source": "a guess, made by putting other elements into another crystal's structure, and relaxing or resizing it with learned potentials", "space_group": "R-3m", "cell": {"a": 4.437, "c": 26.385}, "sites": [["Ca", "3a", 0, 0, 0], ["Ga", "6c", 0, 0, 0.4535], ["Bi", "6c", 0, 0, 0.2542]]}}, "notes_on_the_results": {"notes": ["Another structure of this formula, one built by analogy with a form of CaGa₂P₂, in space group P6_3/mmc, lies 4 meV per atom above the crystal, which counts as a tie, and has nearly the same volume.", "The relaxed crystal is itself among the listed phases, one built by analogy with a form of CaGa₂As₂.", "No moments survive from a start with parallel spins.", "It has no gap, as the valence and conduction bands overlap, by at least 0.45 eV.", "With spin–orbit coupling it has no gap, as the valence and conduction bands overlap by at least 0.41 eV. Without it there is none, as they overlap by at least 0.45 eV. The two overlaps come from different k-points, so a change in them needn't all be the coupling's."], "on_the_method": {"known_error": "On compounds with a large volume per atom in our tests, it missed measured formation enthalpies by 0.06 eV per atom and volumes by 1.7% on average. Its competing phases and elements may have used any of our builds. Put on one zero, their energies agreed within 0.13 meV per atom in nine of ten, but about one magnetic run in fifty ended in another state."}}, "run_times": {"relaxation_and_ground_state": ["The learned potential PET-MAD, first guess at the structure, which DFT may not use (5 atoms): 11 s on 4 vCPUs (Intel Xeon).", "r²SCAN+rVV10 single point, 4 runs (5 atoms): from 5 s (100 k-points, light settings) to 8 s (338 k-points) on 4 vCPUs (AMD EPYC), summing to 26 s.", "r²SCAN+rVV10 relaxation (5 atoms, 196 k-points, 5 steps): 11 s on 4 vCPUs (AMD EPYC).", "r²SCAN+rVV10 single point with band energies, 3 runs (5 atoms, 196 k-points): from 8 s (bands at 27 k-points) to 12 s (bands at 90 k-points) on 4 vCPUs (AMD EPYC), summing to 28 s.", "r²SCAN+rVV10 single point with band energies (5 atoms, 196 k-points, bands at 543 k-points): 13 s on 16 vCPUs (AMD EPYC).", "r²SCAN+rVV10 single point with density of states (5 atoms, 196 k-points, 1,568-point k-mesh for the density of states): 15 s on 4 vCPUs (AMD EPYC).", "r²SCAN+rVV10+SOC single point with density of states (5 atoms, 196 k-points, 1,568-point k-mesh for the density of states): 35 s on 16 vCPUs (AMD EPYC).", "r²SCAN+rVV10+SOC single point with band energies (5 atoms, 196 k-points, bands at 10 k-points): 7 s on 16 vCPUs (AMD EPYC).", "Together these used 21 vCPU-minutes."]}}